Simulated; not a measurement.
{"formula": "C16H12ClNO2S", "space_group": "Cc", "property": "orbital make-up of the electronic states", "method": {"name": "r²SCAN+rVV10, with Löwdin's projections of the states", "program": "our DFT code", "known_error": "In our tests on 61 crystals, our DFT code and VASP agreed within 0.05 eV on a centre and 1 point on a share nine times in ten, but another choice of orbitals often changes a share by 10 to 60% of itself, and typically moves a centre by 0.1 eV, or by 0.3 for an early metal's d and 0.7 for a metal's p."}, "notes": ["Our DFT code projects the states on free atoms' orbitals, made orthogonal by Löwdin's method, and our own script averages over energy, so counts and shares are approximate.", "A shell's centre is the mean energy of the middle 80% of its filled states, over all its element's atoms, and its marks are the means around their 10% and 90% points. Its count includes its share of the bonds, so a formally empty shell has one too.", "Energies are from the valence-band top, and states are counted down to −12 eV. A shell may have gaps between its marks, so its centre is a mean and needn't be a level. Weight in a distant band can pull a mark far out, and the centre too.", "The shares of the highest filled and the lowest empty state are means over any states that are degenerate with them. Those within 0.3 eV can differ, since a flatter band nearby can outweigh that state.", "The rest of the states lies in shells that aren't named, such as most elements' outer s, or in no orbital, as between the atoms."], "caution": "Some of these results are doubtful; see the notes after them.", "values": {"filled_shells": {"C 2p": {"electrons_per_atom": 2.7, "centre_eV": -5.22, "lower_mark_eV": -9.5, "upper_mark_eV": -1.2}, "H 1s": {"electrons_per_atom": 0.7, "centre_eV": -6.01, "lower_mark_eV": -10.0, "upper_mark_eV": -3.3}, "O 2p": {"electrons_per_atom": 4.6, "centre_eV": -3.84, "lower_mark_eV": -7.2, "upper_mark_eV": -1.1}, "N 2p": {"electrons_per_atom": 3.6, "centre_eV": -5.86, "lower_mark_eV": -10.5, "upper_mark_eV": -0.7}, "S 3p": {"electrons_per_atom": 3.8, "centre_eV": -3.31, "lower_mark_eV": -7.4, "upper_mark_eV": -0.9}, "Cl 3p": {"electrons_per_atom": 5.0, "centre_eV": -3.58, "lower_mark_eV": -6.8, "upper_mark_eV": -1.8}}, "shares_within_0.3_eV_of_the_valence_band_top_percent": {"C 2p": 66, "N 2p": 15, "Cl 3p": 8, "O 2p": 6, "H 1s": 2, "S 3p": 1, "the rest": 2}, "shares_within_0.3_eV_of_the_conduction_band_bottom_percent": {"C 2p": 60, "O 2p": 28, "N 2p": 8, "Cl 3p": 1, "H 1s": 1, "the rest": 3}, "shares_of_the_highest_filled_state_percent": {"C 2p": 69, "N 2p": 12, "O 2p": 6, "Cl 3p": 6, "S 3p": 2, "H 1s": 2, "the rest": 2}, "shares_of_the_lowest_empty_state_percent": {"C 2p": 61, "O 2p": 31, "N 2p": 4, "Cl 3p": 1, "the rest": 2}}, "structure": {"cell": {"a": 23.927, "b": 4.102, "c": 13.991, "beta": 89.79}, "sites": [["C", "4a", 0, 0.0142, 0], ["C", "4a", 0.005, 0.2313, 0.6564], ["C", "4a", 0.0295, 0.1648, 0.5676], ["C", "4a", 0.0352, 0.425, 0.7273], ["C", "4a", 0.0866, 0.2821, 0.5441], ["C", "4a", 0.0927, 0.4434, 0.2017], ["C", "4a", 0.1156, 0.4758, 0.6141], ["C", "4a", 0.1661, 0.0946, 0.2833], ["C", "4a", 0.2124, 0.3217, 0.3201], ["C", "4a", 0.2643, 0.144, 0.3462], ["C", "4a", 0.2801, 0.0375, 0.4349], ["C", "4a", 0.3327, 0.1205, 0.9353], ["C", "4a", 0.357, 0.133, 0.8466], ["C", "4a", 0.4221, 0.4409, 0.6095], ["C", "4a", 0.4465, 0.3744, 0.5209], ["C", "4a", 0.4513, 0.3811, 0.1772], ["H", "4a", 0.0193, 0.0671, 0.9316], ["H", "4a", 0.0893, 0.2647, 0.3328], ["H", "4a", 0.1585, 0.0932, 0.8368], ["H", "4a", 0.1786, -0.0214, 0.2166], ["H", "4a", 0.1967, 0.4437, 0.3841], ["H", "4a", 0.2213, 0.4936, 0.7661], ["H", "4a", 0.2546, 0.0791, 0.4978], ["H", "4a", 0.3522, 0.2198, 0.9986], ["H", "4a", 0.3801, 0.355, 0.6252], ["H", "4a", 0.3971, 0.2331, 0.8266], ["H", "4a", 0.4237, 0.2352, 0.468], ["H", "4a", 0.4331, 0.3237, 0.2463], ["O", "4a", 0.0158, 0.4878, 0.8062], ["O", "4a", 0.108, 0.2126, 0.4664], ["N", "4a", 0.113, 0.2601, 0.2719], ["S", "4a", 0.3149, 0.0468, 0.2627], ["Cl", "4a", 0.182, 0.402, 0.0793]], "relaxed_in": "r²SCAN+rVV10", "starting_structure": "a measured one from the Crystallography Open Database"}, "ground_state": {"method": "r²SCAN+rVV10", "program": "our DFT code", "energy_above_hull_meV_per_atom": 259, "magnetic_order": "none"}, "notes_on_the_results": {"notes": ["What a shell has below the lowest energy that is counted, as in the 2s bands of N, O and F, is left out, so its count can be short. That limit may run through a band here, so the marks and centres of N 2p may depend on it.", "The remaining notes are on the crystal's structure and ground state.", "In our tests on crystals of molecules, so narrow a gap in r²SCAN+rVV10 was typically 25 to 40% narrower than HSE06's, which may itself be too narrow."]}, "run_times": {"this_property": ["Our DFT code, r²SCAN+rVV10 single point with density of states (66 atoms, 108 k-points, 784-point k-mesh for the density of states): 20 min on 16 vCPUs (Intel Xeon)."]}}